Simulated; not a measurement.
{"formula": "FrLiZnSe2", "space_group": "I-4m2", "property": "refractive index and optical absorption", "method": {"name": "r²SCAN+rVV10 by independent particles, moved to HSE06's gap, without excitons, local fields, phonons or spin–orbit coupling", "program": "dft", "known_error": "In our tests on 54 crystals with direct gaps over 1.2 eV, it missed the refractive index measured below the gap by 3% on average, while Abbe numbers were about a quarter too high, and absorption near the edge was often only half the measured."}, "notes": ["The onsets share the error of HSE06's gap. In our tests on 150 semiconductors to which it gave 1 to 4 eV, HSE06 missed the measured gap by 0.3 eV on average, and was up to about 1 eV too narrow in ionic ones.", "The remaining notes are on the crystal's structure and ground state.", "Nearly all the compounds of Fr from which the hull is built are copies of like elements' compounds, so a missing competing phase is likelier than usual.", "The gap in r²SCAN+rVV10 is typically 20 to 30% too narrow, by our tests.", "With spin–orbit coupling a gap in r²SCAN+rVV10 is usually too narrow, so it needn't be nearer the real one than the gap without."], "caution": "Some of these results are doubtful; see the notes after them.", "structure": {"cell": {"a": 4.198, "c": 14.778}, "sites": [["Fr", "2a", 0, 0, 0], ["Li", "2c", 0, 0.5, 0.25], ["Zn", "2d", 0, 0.5, 0.75], ["Se", "4e", 0, 0, 0.3444]], "relaxed_in": "r²SCAN+rVV10", "starting_structure": "a guess, made by putting other elements into another crystal's structure, with its cell estimated from like compounds, by learned potentials and a fit to DFT's volumes"}, "values": {"refractive_index_at_long_wavelengths": 2.24, "electronic_permittivity": 5.0, "refractive_index_at_589_nm": 2.35, "refractive_index_at_589_nm_by_polarisation": {"across c": 2.37, "along c": 2.31}, "birefringence_at_long_wavelengths": 0.047, "birefringence_at_589_nm": 0.06, "abbe_number": 12, "onset_of_direct_absorption_at_1_per_μm_eV": 2.84, "onset_above_band_gap_eV": 0.05, "onset_of_direct_absorption_at_10_per_μm_eV": 3.82, "direct_absorption_at_589_nm_per_μm": 0, "efficiency_of_an_ideal_solar_cell_0.5_μm_thick_by_direct_absorption_percent": 6.4}, "ground_state": {"method": "r²SCAN+rVV10", "program": "dft", "energy_above_hull_meV_per_atom": 0, "magnetic_order": "none"}, "notes_on_the_results": {"notes": ["Every transition is moved up by 0.47 eV, which makes the least direct gap 2.79 eV, as in HSE06. That is also its band gap.", "The transition across r²SCAN+rVV10's least direct gap, at Γ, is allowed: its Kane energy 2|p|²/m is 5.22 eV, as a mean over polarisations (7.8 across c and 0.00 along c). That is summed over the 2 transitions within about 0.03 eV of the lowest. Another strong transition lies only 0.06 eV higher, and isn't counted.", "The polarisations' onsets lie close together: their spread, from where one reaches 1 per μm to where all do, is 0.05 eV.", "Up to 10 eV, the mean ε₂, smoothed by 0.1 eV, has peaks of 7.7 at 6.7 eV and 8.0 at 7.8 eV.", "Sunlight (AM1.5G) offers 3.2 mA/cm² above the band gap of 2.79 eV, of which a film 500 nm thick on a mirror, with no reflection at its front, absorbs 2.8. With only the radiative loss of a perfect absorber with that gap, a film's efficiency would be 6.4%.", "Spin–orbit coupling, which is left out, narrows the least direct gap by 0.18 eV, and may move the onsets by as much. The Abbe number would be lower, with the edge so near to blue light."]}, "run_times": {"this_property": ["HSE06 single point with band energies (5 atoms, 64 k-points, bands at 1 k-point): 6 s on 16 vCPUs (AMD EPYC).", "r²SCAN+rVV10 single point with independent-particle optics, 2 runs (5 atoms, 147 k-points): 37 s (1 k-point for the optics, 10 empty bands) and 3.1 min (25 empty bands, k·p interpolation between the k-points) on 4 vCPUs (Intel Xeon).", "Together these used 16 vCPU-minutes."]}}